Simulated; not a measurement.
{"formula": "Ca2PbSnCl8", "space_group": "P2/m", "property": "band gap", "method": {"name": "HSE06, without phonons or spin–orbit coupling, but for the values that name the coupling", "program": "dft", "known_error": "In our tests on ten halides of Tl or Pb, HSE06 without spin–orbit coupling missed the measured gap by 0.3 eV on average, either way."}, "notes": ["The change that spin–orbit coupling makes to the gap is from HSE06 made self-consistent with it.", "In our tests on five halides of Tl or Pb, HSE06's gap with the coupling was 0.4 to 1.0 eV narrower than the measured one.", "Coordinates of k are in the reciprocal axes of the conventional cell."], "structure": {"cell": {"a": 6.322, "b": 8.418, "c": 6.563, "beta": 90.06}, "sites": [["Ca", "2i", 0, 0.2514, 0], ["Pb", "1g", 0.5, 0, 0.5], ["Sn", "1h", 0.5, 0.5, 0.5], ["Cl", "2m", 0.2353, 0, 0.1417], ["Cl", "2n", 0.2369, 0.5, 0.1473], ["Cl", "4o", 0.2431, 0.2539, 0.6573]], "relaxed_in": "r²SCAN+rVV10", "starting_structure": "a calculated one from the Alexandria database"}, "values": {"band_gap_eV": 4.01, "gap_type": "indirect", "valence_top_at": "zone-boundary point k = (0.5, 0.5, 0)", "conduction_bottom_at": "zone-boundary point k = (0.5, 0, 0)", "least_direct_gap_eV": 4.05, "least_direct_gap_at": "zone-boundary point k = (0.5, 0, 0)", "band_gap_with_spin_orbit_eV": 3.57, "gap_type_with_spin_orbit": "indirect, but nearly direct", "least_direct_gap_with_spin_orbit_eV": 3.59}, "ground_state": {"method": "r²SCAN+rVV10", "program": "dft", "energy_above_hull_meV_per_atom": 50, "band_gap_eV": 3.42, "band_gap_with_spin_orbit_eV": 2.97, "magnetic_order": "none"}, "run_times": {"this_property": ["HSE06 single point with band energies, 2 runs (12 atoms): 13 s (12 k-points, bands at 2 k-points) and 17 s (16 k-points, bands at 4 k-points) on 16 vCPUs (Intel Xeon).", "HSE06+SOC single point with band energies (12 atoms, 12 k-points, bands at 2 k-points): 89 s on 16 vCPUs (Intel Xeon).", "Together these used 32 vCPU-minutes."]}}